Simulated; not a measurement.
{"material": "amorphous La₀.₆Be₀.₄O₁.₃ on GaN", "family": "amorphous insulators on GaN and silicon carbide", "design": {"channel": "GaN", "host": "La", "guest": "Be", "share": 0.4, "nitrogen": 0}, "what": "one periodic stack of amorphous La₀.₆Be₀.₄O₁.₃ and GaN(0001), with two interfaces", "formula": "Be20Ga120La30H18N120O74", "method": "Quenched from the melt with the learned potential PET-MAD, and partly relaxed in r²SCAN with the channel's inner planes held. The barriers use this stack's line-up, HSE06 edges for the channel, and dielectric-dependent PBE0 edges for the vibrating glass. The channel is two mirrored halves, whose backs are capped with hydrogen and face each other across a gap.", "check_against_measurements": {"summary": "Barriers for holes were compared with 18 photoemission values from three groups, mostly of simple oxides on GaN. A change of insulator within one group's values was 0.63 eV off, against 1.03 eV for predicting no change, but among the metal oxides alone it was hardly better than predicting no change. Barriers for electrons failed the same check (1.6 eV off, no better than no change), and oxynitrides, the interface's own dipole and the other properties are unchecked.", "properties": {"barrier for holes": {"bar": "missed, with an error in a change of 0.63 eV, where 0.5 was allowed and predicting no change gives 1.03", "least_change_taken_as_resolved": "0.65 eV"}}, "failed": {"barrier for electrons": "an error in a change of 1.63 eV, against a bar of 0.50 and 1.60 for predicting no change"}}, "known_limit": "Against 12 measured cases on GaN and SiC, ten of this method's conduction edges were within about 0.8 eV, as often high as low. MgO's was about 3 eV too low, and that of an oxide of Al and Ti 1.5 eV too high. So a change in the barrier for electrons between insulators was no better than predicting none.", "caveats": ["By our own rule, a cell is partly crystallised if its cations' strongest Bragg peak is over half a perfect crystal's. Glassy ones have 0.15 to 0.4 of it, and some lie between.", "The hybrid's gaps of these glasses can miss those of real films by about 2 eV either way. Silica's is 9.9 eV against a measured 8.9 (Afanas'ev and Stesmans, 2000), and MgO's barriers on GaN are 2.3 eV for holes and 0.1 for electrons, against a measured 1.2 and 2.8 (Supardan and colleagues, 2019)."], "against_photoemission": "This very pair wasn't compared. In the check's La₂O₃ on GaN, the barrier for holes is 0.97 eV below one group's measured value. This design may miss by another amount.", "quench_ps": 13.8, "partly_crystallised": false, "strongest_bragg_peak_of_the_cations": 0.187, "barriers_ev": {"electrons": 1.486, "holes": 1.106}, "r2scan_gap_at_one_k_point_ev": 2.097, "largest_force_left_ev_angstrom": 0.224, "structure_from_learned_potential": {"lattice_angstrom": [[9.567, 5.524, 0.0], [-9.567, 5.524, 0.0], [0.0, 0.0, 47.151]], "sites_fractional": [["Ga", 0.01, 0.4974, 0.5978], ["Ga", 0.1676, 0.8328, 0.5939], ["Ga", 0.0013, 0.0066, 0.5967], ["Ga", 0.1797, 0.3334, 0.5958], ["Ga", 0.3369, 0.6676, 0.5952], ["Ga", 0.3379, 0.1591, 0.5958], ["Ga", 0.5067, 0.5054, 0.5947], ["Ga", 0.6652, 0.8277, 0.5951], ["Ga", 0.5073, 0.998, 0.5937], ["Ga", 0.6705, 0.3338, 0.5878], ["Ga", 0.8431, 0.6724, 0.5957], ["Ga", 0.836, 0.1739, 0.5932], ["N", 0.1679, 0.6645, 0.5821], ["N", 0.3381, 0.9955, 0.5809], ["N", 0.1737, 0.1646, 0.5818], ["N", 0.3387, 0.5013, 0.5813], ["N", 0.5025, 0.8298, 0.5803], ["N", 0.5024, 0.3345, 0.582], ["N", 0.6753, 0.667, 0.5812], ["N", 0.8305, 0.0007, 0.5824], ["N", 0.6679, 0.1676, 0.5792], ["N", 0.8419, 0.5013, 0.5834], ["N", 0.0035, 0.8406, 0.5815], ["N", 0.0106, 0.3339, 0.5816], ["Ga", 0.1672, 0.6662, 0.5404], ["Ga", 0.3338, 0.9994, 0.5398], ["Ga", 0.1671, 0.1661, 0.5404], ["Ga", 0.3333, 0.5001, 0.5401], ["Ga", 0.5001, 0.8323, 0.5396], ["Ga", 0.4981, 0.3333, 0.5395], ["Ga", 0.6678, 0.667, 0.5399], ["Ga", 0.8329, 0.9994, 0.5404], ["Ga", 0.6664, 0.165, 0.5382], ["Ga", 0.8369, 0.5024, 0.5399], ["Ga", 0.0007, 0.8353, 0.5402], ["Ga", 0.0023, 0.3341, 0.5403], ["N", 0.0, 0.5, 0.5264], ["N", 0.1667, 0.8333, 0.5264], ["N", 0.0, 0.0, 0.5264], ["N", 0.1667, 0.3333, 0.5264], ["N", 0.3333, 0.6667, 0.5264], ["N", 0.3333, 0.1667, 0.5264], ["N", 0.5, 0.5, 0.5264], ["N", 0.6667, 0.8333, 0.5264], ["N", 0.5, 0.0, 0.5264], ["N", 0.6667, 0.3333, 0.5264], ["N", 0.8333, 0.6667, 0.5264], ["N", 0.8333, 0.1667, 0.5264], ["Ga", 0.0, 0.5, 0.4849], ["Ga", 0.1667, 0.8333, 0.4849], ["Ga", 0.0, 0.0, 0.4849], ["Ga", 0.1667, 0.3333, 0.4849], ["Ga", 0.3333, 0.6667, 0.4849], ["Ga", 0.3333, 0.1667, 0.4849], ["Ga", 0.5, 0.5, 0.4849], ["Ga", 0.6667, 0.8333, 0.4849], ["Ga", 0.5, 0.0, 0.4849], ["Ga", 0.6667, 0.3333, 0.4849], ["Ga", 0.8333, 0.6667, 0.4849], ["Ga", 0.8333, 0.1667, 0.4849], ["N", 0.1667, 0.6667, 0.4713], ["N", 0.3333, 1.0, 0.4713], ["N", 0.1667, 0.1667, 0.4713], ["N", 0.3333, 0.5, 0.4713], ["N", 0.5, 0.8333, 0.4713], ["N", 0.5, 0.3333, 0.4713], ["N", 0.6667, 0.6667, 0.4713], ["N", 0.8333, 1.0, 0.4713], ["N", 0.6667, 0.1667, 0.4713], ["N", 0.8333, 0.5, 0.4713], ["N", 0.0, 0.8333, 0.4713], ["N", 1.0, 0.3333, 0.4713], ["Ga", 0.1667, 0.6667, 0.4298], ["Ga", 0.3333, 1.0, 0.4298], ["Ga", 0.1667, 0.1667, 0.4298], ["Ga", 0.3333, 0.5, 0.4298], ["Ga", 0.5, 0.8333, 0.4298], ["Ga", 0.5, 0.3333, 0.4298], ["Ga", 0.6667, 0.6667, 0.4298], ["Ga", 0.8333, 1.0, 0.4298], ["Ga", 0.6667, 0.1667, 0.4298], ["Ga", 0.8333, 0.5, 0.4298], ["Ga", 0.0, 0.8333, 0.4298], ["Ga", 1.0, 0.3333, 0.4298], ["N", 0.0, 0.5, 0.4162], ["N", 0.1667, 0.8333, 0.4162], ["N", 0.0, 0.0, 0.4162], ["N", 0.1667, 0.3333, 0.4162], ["N", 0.3333, 0.6667, 0.4162], ["N", 0.3333, 0.1667, 0.4162], ["N", 0.5, 0.5, 0.4162], ["N", 0.6667, 0.8333, 0.4162], ["N", 0.5, 0.0, 0.4162], ["N", 0.6667, 0.3333, 0.4162], ["N", 0.8333, 0.6667, 0.4162], ["N", 0.8333, 0.1667, 0.4162], ["Ga", 0.0, 0.5, 0.3747], ["Ga", 0.1667, 0.8333, 0.3747], ["Ga", 0.0, 0.0, 0.3747], ["Ga", 0.1667, 0.3333, 0.3747], ["Ga", 0.3333, 0.6667, 0.3747], ["Ga", 0.3333, 0.1667, 0.3747], ["Ga", 0.5, 0.5, 0.3747], ["Ga", 0.6667, 0.8333, 0.3747], ["Ga", 0.5, 0.0, 0.3747], ["Ga", 0.6667, 0.3333, 0.3747], ["Ga", 0.8333, 0.6667, 0.3747], ["Ga", 0.8333, 0.1667, 0.3747], ["N", 0.1667, 0.6667, 0.3612], ["N", 0.3333, 1.0, 0.3612], ["N", 0.1667, 0.1667, 0.3612], ["N", 0.3333, 0.5, 0.3612], ["N", 0.5, 0.8333, 0.3612], ["N", 0.5, 0.3333, 0.3612], ["N", 0.6667, 0.6667, 0.3612], ["N", 0.8333, 1.0, 0.3612], ["N", 0.6667, 0.1667, 0.3612], ["N", 0.8333, 0.5, 0.3612], ["N", 0.0, 0.8333, 0.3612], ["N", 1.0, 0.3333, 0.3612], ["H", 0.3333, 1.0, 0.3395], ["H", 0.1667, 0.1667, 0.3395], ["H", 0.3333, 0.5, 0.3395], ["H", 0.5, 0.8333, 0.3395], ["H", 0.6667, 0.6667, 0.3395], ["H", 0.6667, 0.1667, 0.3395], ["H", 0.8333, 0.5, 0.3395], ["H", 0.0, 0.8333, 0.3395], ["H", 1.0, 0.3333, 0.3395], ["Ga", 0.9993, 0.499, 0.9997], ["Ga", 0.162, 0.8273, 0.0014], ["Ga", 0.0019, 0.0053, 0.9995], ["Ga", 0.1636, 0.3332, 0.0004], ["Ga", 0.3298, 0.6631, 0.9987], ["Ga", 0.3327, 0.1711, 0.0025], ["Ga", 0.5, 0.4945, 0.0005], ["Ga", 0.6724, 0.8351, 1.0], ["Ga", 0.5018, 0.9971, 0.9996], ["Ga", 0.6642, 0.3296, 0.0015], ["Ga", 0.8361, 0.665, 0.9979], ["Ga", 0.834, 0.1669, 0.9996], ["N", 0.1667, 0.6642, 0.0142], ["N", 0.3322, 0.9989, 0.0124], ["N", 0.166, 0.169, 0.0144], ["N", 0.334, 0.4984, 0.013], ["N", 0.4995, 0.8285, 0.0126], ["N", 0.5005, 0.3325, 0.0155], ["N", 0.6685, 0.664, 0.0123], ["N", 0.8346, 0.0014, 0.014], ["N", 0.6665, 0.1636, 0.0136], ["N", 0.8328, 0.4986, 0.0131], ["N", 0.9978, 0.835, 0.013], ["N", 0.9978, 0.3338, 0.014], ["Ga", 0.1669, 0.6658, 0.0553], ["Ga", 0.3335, 0.9997, 0.0548], ["Ga", 0.166, 0.167, 0.0555], ["Ga", 0.3334, 0.4999, 0.0547], ["Ga", 0.4998, 0.8322, 0.0545], ["Ga", 0.5004, 0.3338, 0.0561], ["Ga", 0.6674, 0.6663, 0.0544], ["Ga", 0.8337, 0.0004, 0.0551], ["Ga", 0.6671, 0.1661, 0.055], ["Ga", 0.8338, 0.5004, 0.0548], ["Ga", 0.9991, 0.8336, 0.0547], ["Ga", 0.9995, 0.3334, 0.0551], ["N", 0.0, 0.5, 0.0687], ["N", 0.1667, 0.8333, 0.0687], ["N", 0.0, 0.0, 0.0687], ["N", 0.1667, 0.3333, 0.0687], ["N", 0.3333, 0.6667, 0.0687], ["N", 0.3333, 0.1667, 0.0687], ["N", 0.5, 0.5, 0.0687], ["N", 0.6667, 0.8333, 0.0687], ["N", 0.5, 0.0, 0.0687], ["N", 0.6667, 0.3333, 0.0687], ["N", 0.8333, 0.6667, 0.0687], ["N", 0.8333, 0.1667, 0.0687], ["Ga", 0.0, 0.5, 0.1102], ["Ga", 0.1667, 0.8333, 0.1102], ["Ga", 0.0, 0.0, 0.1102], ["Ga", 0.1667, 0.3333, 0.1102], ["Ga", 0.3333, 0.6667, 0.1102], ["Ga", 0.3333, 0.1667, 0.1102], ["Ga", 0.5, 0.5, 0.1102], ["Ga", 0.6667, 0.8333, 0.1102], ["Ga", 0.5, 0.0, 0.1102], ["Ga", 0.6667, 0.3333, 0.1102], ["Ga", 0.8333, 0.6667, 0.1102], ["Ga", 0.8333, 0.1667, 0.1102], ["N", 0.1667, 0.6667, 0.1237], ["N", 0.3333, 1.0, 0.1237], ["N", 0.1667, 0.1667, 0.1237], ["N", 0.3333, 0.5, 0.1237], ["N", 0.5, 0.8333, 0.1237], ["N", 0.5, 0.3333, 0.1237], ["N", 0.6667, 0.6667, 0.1237], ["N", 0.8333, 1.0, 0.1237], ["N", 0.6667, 0.1667, 0.1237], ["N", 0.8333, 0.5, 0.1237], ["N", 0.0, 0.8333, 0.1237], ["N", 1.0, 0.3333, 0.1237], ["Ga", 0.1667, 0.6667, 0.1652], ["Ga", 0.3333, 1.0, 0.1652], ["Ga", 0.1667, 0.1667, 0.1652], ["Ga", 0.3333, 0.5, 0.1652], ["Ga", 0.5, 0.8333, 0.1652], ["Ga", 0.5, 0.3333, 0.1652], ["Ga", 0.6667, 0.6667, 0.1652], ["Ga", 0.8333, 1.0, 0.1652], ["Ga", 0.6667, 0.1667, 0.1652], ["Ga", 0.8333, 0.5, 0.1652], ["Ga", 0.0, 0.8333, 0.1652], ["Ga", 1.0, 0.3333, 0.1652], ["N", 0.0, 0.5, 0.1788], ["N", 0.1667, 0.8333, 0.1788], ["N", 0.0, 0.0, 0.1788], ["N", 0.1667, 0.3333, 0.1788], ["N", 0.3333, 0.6667, 0.1788], ["N", 0.3333, 0.1667, 0.1788], ["N", 0.5, 0.5, 0.1788], ["N", 0.6667, 0.8333, 0.1788], ["N", 0.5, 0.0, 0.1788], ["N", 0.6667, 0.3333, 0.1788], ["N", 0.8333, 0.6667, 0.1788], ["N", 0.8333, 0.1667, 0.1788], ["Ga", 0.0, 0.5, 0.2203], ["Ga", 0.1667, 0.8333, 0.2203], ["Ga", 0.0, 0.0, 0.2203], ["Ga", 0.1667, 0.3333, 0.2203], ["Ga", 0.3333, 0.6667, 0.2203], ["Ga", 0.3333, 0.1667, 0.2203], ["Ga", 0.5, 0.5, 0.2203], ["Ga", 0.6667, 0.8333, 0.2203], ["Ga", 0.5, 0.0, 0.2203], ["Ga", 0.6667, 0.3333, 0.2203], ["Ga", 0.8333, 0.6667, 0.2203], ["Ga", 0.8333, 0.1667, 0.2203], ["N", 0.1667, 0.6667, 0.2339], ["N", 0.3333, 1.0, 0.2339], ["N", 0.1667, 0.1667, 0.2339], ["N", 0.3333, 0.5, 0.2339], ["N", 0.5, 0.8333, 0.2339], ["N", 0.5, 0.3333, 0.2339], ["N", 0.6667, 0.6667, 0.2339], ["N", 0.8333, 1.0, 0.2339], ["N", 0.6667, 0.1667, 0.2339], ["N", 0.8333, 0.5, 0.2339], ["N", 0.0, 0.8333, 0.2339], ["N", 1.0, 0.3333, 0.2339], ["H", 0.3333, 1.0, 0.2555], ["H", 0.1667, 0.1667, 0.2555], ["H", 0.3333, 0.5, 0.2555], ["H", 0.5, 0.8333, 0.2555], ["H", 0.6667, 0.6667, 0.2555], ["H", 0.6667, 0.1667, 0.2555], ["H", 0.8333, 0.5, 0.2555], ["H", 0.0, 0.8333, 0.2555], ["H", 1.0, 0.3333, 0.2555], ["Be", 0.1464, 0.4913, 0.95], ["O", 0.8206, 0.219, 0.6303], ["O", 0.9492, 0.1695, 0.8416], ["O", 0.237, 0.3487, 0.8718], ["O", 0.9724, 0.4437, 0.7014], ["La", 0.0888, 0.0808, 0.8606], ["O", 0.4431, 0.5289, 0.8412], ["La", 0.008, 0.3626, 0.8105], ["O", 0.79, 0.6761, 0.7175], ["O", 0.2274, 0.0856, 0.9003], ["La", 0.9851, 0.6472, 0.7134], ["Be", 0.8798, 0.4333, 0.7643], ["O", 0.4394, 0.8398, 0.7629], ["La", 0.0054, 0.3359, 0.884], ["La", 0.7561, 0.4572, 0.9268], ["O", 0.3728, 0.1477, 0.6334], ["Be", 0.9133, 0.1909, 0.7581], ["O", 0.5164, 0.5271, 0.6337], ["O", 0.365, 0.3398, 0.7116], ["O", 0.1587, 0.3807, 0.7148], ["O", 0.3728, 0.0527, 0.7869], ["O", 0.8833, 0.4966, 0.7935], ["O", 0.8776, 0.6958, 0.6344], ["O", 0.2448, 0.7474, 0.6989], ["O", 0.9148, 0.873, 0.8769], ["O", 0.1912, 0.6348, 0.8056], ["O", 0.7517, 0.8785, 0.6945], ["La", 0.4107, 0.3252, 0.6626], ["La", 0.5938, 0.4716, 0.7343], ["Be", 0.0223, 0.6666, 0.9494], ["La", 0.0488, 0.7502, 0.7991], ["O", 0.2307, 0.3742, 0.8094], ["O", 0.5632, 0.0002, 0.6939], ["Be", 0.4483, 0.1864, 0.7639], ["La", 0.9219, 0.6703, 0.8693], ["O", 0.9047, 0.1865, 0.7227], ["Be", 0.319, 0.3661, 0.8391], ["O", 0.1461, 0.8064, 0.9622], ["O", 0.5469, 0.1601, 0.7441], ["La", 0.4503, 0.1655, 0.8772], ["O", 0.8465, 0.1659, 0.9604], ["Be", 0.0223, 0.7976, 0.6476], ["O", 0.4106, 0.5512, 0.745], ["La", 0.9104, 0.9242, 0.7306], ["O", 0.017, 0.5198, 0.9602], ["Be", 0.2686, 0.1749, 0.7156], ["O", 0.6447, 0.7967, 0.6345], ["O", 0.0782, 0.8049, 0.7518], ["La", 0.8813, 0.8677, 0.9277], ["Be", 0.3069, 0.4273, 0.7258], ["O", 0.0009, 0.1177, 0.769], ["La", 0.5145, 0.6597, 0.9367], ["O", 0.0229, 0.6679, 0.914], ["La", 0.2544, 0.2933, 0.923], ["La", 0.3103, 0.0001, 0.9407], ["O", 0.4748, 0.6338, 0.6794], ["La", 0.2244, 0.1689, 0.7908], ["O", 0.7821, 0.6554, 0.8292], ["O", 0.0456, 0.9571, 0.8137], ["O", 0.4236, 0.6315, 0.8906], ["O", 0.6309, 0.3173, 0.9631], ["Be", 0.1314, 0.0057, 0.6857], ["La", 0.7215, 0.6732, 0.6696], ["O", 0.1008, 0.1148, 0.7008], ["O", 0.7926, 0.4431, 0.7409], ["La", 0.253, 0.7114, 0.8982], ["Be", 0.9486, 0.3233, 0.6465], ["O", 0.6804, 0.8654, 0.9058], ["Be", 0.4944, 0.3212, 0.9526], ["O", 0.2079, 0.5592, 0.8581], ["O", 0.6917, 0.8383, 0.961], ["O", 0.6244, 0.2209, 0.8395], ["O", 0.2918, 0.0713, 0.692], ["La", 0.3969, 0.6246, 0.7944], ["Be", 0.488, 0.6609, 0.6449], ["O", 0.7208, 0.6144, 0.9001], ["O", 0.0321, 0.4759, 0.6365], ["La", 0.3621, 0.9413, 0.6603], ["O", 0.9958, 0.2432, 0.6685], ["Be", 0.0399, 0.2221, 0.701], ["O", 0.027, 0.8497, 0.679], ["O", 0.5429, 0.9966, 0.6314], ["O", 0.3064, 0.6275, 0.9595], ["O", 0.3553, 0.6684, 0.6341], ["La", 0.8305, 0.9601, 0.8022], ["Be", 0.1895, 0.6555, 0.8377], ["La", 0.5391, 0.7907, 0.7216], ["O", 0.1306, 0.3334, 0.9613], ["O", 0.8669, 0.6621, 0.9586], ["O", 0.1559, 0.481, 0.9166], ["O", 0.2029, 0.3172, 0.6349], ["Be", 0.7466, 0.2911, 0.861], ["O", 0.9857, 0.042, 0.6345], ["Be", 0.0675, 0.1901, 0.6463], ["O", 0.1506, 0.7594, 0.8502], ["La", 0.7351, 0.0123, 0.6579], ["La", 0.6387, 0.7328, 0.8636], ["O", 0.4991, 0.4688, 0.9606], ["La", 0.6611, 0.4256, 0.8149], ["La", 0.3244, 0.9381, 0.7364], ["O", 0.5868, 0.8377, 0.8202], ["O", 0.4247, 0.9645, 0.9013], ["O", 0.6301, 0.4068, 0.6873], ["La", 0.2056, 0.5416, 0.6729], ["O", 0.7938, 0.1471, 0.7833], ["O", 0.731, 0.2509, 0.893], ["La", 0.5574, 0.024, 0.7966], ["O", 0.9863, 0.3791, 0.7589], ["O", 0.343, 0.1988, 0.9632], ["Be", 0.3286, 0.5198, 0.867], ["O", 0.4983, 0.9887, 0.9605], ["La", 0.7134, 0.2473, 0.7096], ["Be", 0.9886, 0.1755, 0.9503], ["O", 0.3382, 0.2305, 0.8384], ["O", 0.4942, 0.3062, 0.9174], ["O", 0.8822, 0.4254, 0.8526], ["O", 0.9973, 0.1627, 0.9146], ["O", 0.5062, 0.3394, 0.7776], ["O", 0.157, 0.8287, 0.6328], ["O", 0.0158, 0.0457, 0.9609], ["Be", 0.017, 0.3719, 0.7256], ["O", 0.2904, 0.1342, 0.7459], ["La", 0.6697, 0.0498, 0.9267], ["O", 0.7231, 0.8447, 0.7594]]}, "structure_after_r2scan": {"lattice_angstrom": [[9.567, 5.524, 0.0], [-9.567, 5.524, 0.0], [0.0, 0.0, 47.151]], "sites_fractional": [["Ga", 0.0092, 0.4991, 0.5978], ["Ga", 0.1667, 0.8345, 0.5941], ["Ga", 0.0015, 0.0092, 0.597], ["Ga", 0.1794, 0.3353, 0.5963], ["Ga", 0.3363, 0.669, 0.5954], ["Ga", 0.3383, 0.1621, 0.5961], ["Ga", 0.5066, 0.5076, 0.595], ["Ga", 0.6653, 0.8307, 0.5955], ["Ga", 0.506, 0.9991, 0.594], ["Ga", 0.6704, 0.3339, 0.5886], ["Ga", 0.8423, 0.6738, 0.5956], ["Ga", 0.8357, 0.1756, 0.5932], ["N", 0.1676, 0.6664, 0.5821], ["N", 0.3376, 0.9977, 0.5811], ["N", 0.1739, 0.1669, 0.5819], ["N", 0.3384, 0.5028, 0.5814], ["N", 0.5022, 0.8315, 0.5805], ["N", 0.5033, 0.3368, 0.582], ["N", 0.675, 0.6697, 0.5813], ["N", 0.8308, 0.0026, 0.5824], ["N", 0.667, 0.1679, 0.5792], ["N", 0.8412, 0.5025, 0.5832], ["N", 0.0031, 0.8424, 0.5815], ["N", 0.0106, 0.3359, 0.5816], ["Ga", 0.1671, 0.6665, 0.5406], ["Ga", 0.3338, 0.9997, 0.5401], ["Ga", 0.1672, 0.1665, 0.5407], ["Ga", 0.3332, 0.5002, 0.5403], ["Ga", 0.5002, 0.8325, 0.5398], ["Ga", 0.4984, 0.3337, 0.5398], ["Ga", 0.6679, 0.6675, 0.5402], ["Ga", 0.8329, 0.9996, 0.5406], ["Ga", 0.6662, 0.1651, 0.5384], ["Ga", 0.8367, 0.5024, 0.5401], ["Ga", 0.0007, 0.8357, 0.5403], ["Ga", 0.0026, 0.3344, 0.5404], ["N", 0.0, 0.5, 0.5264], ["N", 0.1667, 0.8333, 0.5264], ["N", 0.0, 0.0, 0.5264], ["N", 0.1667, 0.3333, 0.5264], ["N", 0.3333, 0.6667, 0.5264], ["N", 0.3333, 0.1667, 0.5264], ["N", 0.5, 0.5, 0.5264], ["N", 0.6667, 0.8333, 0.5264], ["N", 0.5, 0.0, 0.5264], ["N", 0.6667, 0.3333, 0.5264], ["N", 0.8333, 0.6667, 0.5264], ["N", 0.8333, 0.1667, 0.5264], ["Ga", 0.0, 0.5, 0.4849], ["Ga", 0.1667, 0.8333, 0.4849], ["Ga", 0.0, 0.0, 0.4849], ["Ga", 0.1667, 0.3333, 0.4849], ["Ga", 0.3333, 0.6667, 0.4849], ["Ga", 0.3333, 0.1667, 0.4849], ["Ga", 0.5, 0.5, 0.4849], ["Ga", 0.6667, 0.8333, 0.4849], ["Ga", 0.5, 0.0, 0.4849], ["Ga", 0.6667, 0.3333, 0.4849], ["Ga", 0.8333, 0.6667, 0.4849], ["Ga", 0.8333, 0.1667, 0.4849], ["N", 0.1667, 0.6667, 0.4713], ["N", 0.3333, 1.0, 0.4713], ["N", 0.1667, 0.1667, 0.4713], ["N", 0.3333, 0.5, 0.4713], ["N", 0.5, 0.8333, 0.4713], ["N", 0.5, 0.3333, 0.4713], ["N", 0.6667, 0.6667, 0.4713], ["N", 0.8333, 1.0, 0.4713], ["N", 0.6667, 0.1667, 0.4713], ["N", 0.8333, 0.5, 0.4713], ["N", 0.0, 0.8333, 0.4713], ["N", 1.0, 0.3333, 0.4713], ["Ga", 0.1667, 0.6667, 0.4298], ["Ga", 0.3333, 1.0, 0.4298], ["Ga", 0.1667, 0.1667, 0.4298], ["Ga", 0.3333, 0.5, 0.4298], ["Ga", 0.5, 0.8333, 0.4298], ["Ga", 0.5, 0.3333, 0.4298], ["Ga", 0.6667, 0.6667, 0.4298], ["Ga", 0.8333, 1.0, 0.4298], ["Ga", 0.6667, 0.1667, 0.4298], ["Ga", 0.8333, 0.5, 0.4298], ["Ga", 0.0, 0.8333, 0.4298], ["Ga", 1.0, 0.3333, 0.4298], ["N", 0.0, 0.5, 0.4162], ["N", 0.1667, 0.8333, 0.4162], ["N", 0.0, 0.0, 0.4162], ["N", 0.1667, 0.3333, 0.4162], ["N", 0.3333, 0.6667, 0.4162], ["N", 0.3333, 0.1667, 0.4162], ["N", 0.5, 0.5, 0.4162], ["N", 0.6667, 0.8333, 0.4162], ["N", 0.5, 0.0, 0.4162], ["N", 0.6667, 0.3333, 0.4162], ["N", 0.8333, 0.6667, 0.4162], ["N", 0.8333, 0.1667, 0.4162], ["Ga", 0.0, 0.5, 0.3747], ["Ga", 0.1667, 0.8333, 0.3747], ["Ga", 0.0, 0.0, 0.3747], ["Ga", 0.1667, 0.3333, 0.3747], ["Ga", 0.3333, 0.6667, 0.3747], ["Ga", 0.3333, 0.1667, 0.3747], ["Ga", 0.5, 0.5, 0.3747], ["Ga", 0.6667, 0.8333, 0.3747], ["Ga", 0.5, 0.0, 0.3747], ["Ga", 0.6667, 0.3333, 0.3747], ["Ga", 0.8333, 0.6667, 0.3747], ["Ga", 0.8333, 0.1667, 0.3747], ["N", 0.1667, 0.6667, 0.3612], ["N", 0.3333, 1.0, 0.3612], ["N", 0.1667, 0.1667, 0.3612], ["N", 0.3333, 0.5, 0.3612], ["N", 0.5, 0.8333, 0.3612], ["N", 0.5, 0.3333, 0.3612], ["N", 0.6667, 0.6667, 0.3612], ["N", 0.8333, 1.0, 0.3612], ["N", 0.6667, 0.1667, 0.3612], ["N", 0.8333, 0.5, 0.3612], ["N", 0.0, 0.8333, 0.3612], ["N", 1.0, 0.3333, 0.3612], ["H", 0.3333, 1.0, 0.3395], ["H", 0.1667, 0.1667, 0.3395], ["H", 0.3333, 0.5, 0.3395], ["H", 0.5, 0.8333, 0.3395], ["H", 0.6667, 0.6667, 0.3395], ["H", 0.6667, 0.1667, 0.3395], ["H", 0.8333, 0.5, 0.3395], ["H", 0.0, 0.8333, 0.3395], ["H", 1.0, 0.3333, 0.3395], ["Ga", 0.995, 0.4982, 0.0001], ["Ga", 0.1586, 0.8259, 0.0005], ["Ga", 0.9983, 0.0047, 0.9995], ["Ga", 0.1598, 0.3317, 0.0006], ["Ga", 0.3255, 0.6615, 0.9984], ["Ga", 0.3293, 0.1713, 0.0028], ["Ga", 0.4975, 0.4946, 0.0006], ["Ga", 0.67, 0.8355, 0.0003], ["Ga", 0.4966, 0.9961, 0.9992], ["Ga", 0.6603, 0.3286, 0.0007], ["Ga", 0.8322, 0.6648, 0.9984], ["Ga", 0.8301, 0.166, 0.9997], ["N", 0.1639, 0.6642, 0.0142], ["N", 0.3278, 0.9982, 0.0123], ["N", 0.1624, 0.1683, 0.0147], ["N", 0.3308, 0.4975, 0.013], ["N", 0.496, 0.8281, 0.0124], ["N", 0.4981, 0.3324, 0.0155], ["N", 0.6655, 0.6641, 0.0128], ["N", 0.8321, 0.0014, 0.0143], ["N", 0.6623, 0.1627, 0.0133], ["N", 0.8284, 0.4974, 0.0133], ["N", 0.9958, 0.8348, 0.0129], ["N", 0.9944, 0.3331, 0.0142], ["Ga", 0.1667, 0.6661, 0.0551], ["Ga", 0.3327, 0.9994, 0.0546], ["Ga", 0.1655, 0.1669, 0.0556], ["Ga", 0.333, 0.4998, 0.0546], ["Ga", 0.4992, 0.8322, 0.0543], ["Ga", 0.5004, 0.3338, 0.056], ["Ga", 0.667, 0.6663, 0.0545], ["Ga", 0.8335, 0.0005, 0.0551], ["Ga", 0.6665, 0.1661, 0.0548], ["Ga", 0.8329, 0.4999, 0.0547], ["Ga", 0.999, 0.8337, 0.0545], ["Ga", 0.999, 0.3333, 0.0551], ["N", 0.0, 0.5, 0.0687], ["N", 0.1667, 0.8333, 0.0687], ["N", 0.0, 0.0, 0.0687], ["N", 0.1667, 0.3333, 0.0687], ["N", 0.3333, 0.6667, 0.0687], ["N", 0.3333, 0.1667, 0.0687], ["N", 0.5, 0.5, 0.0687], ["N", 0.6667, 0.8333, 0.0687], ["N", 0.5, 0.0, 0.0687], ["N", 0.6667, 0.3333, 0.0687], ["N", 0.8333, 0.6667, 0.0687], ["N", 0.8333, 0.1667, 0.0687], ["Ga", 0.0, 0.5, 0.1102], ["Ga", 0.1667, 0.8333, 0.1102], ["Ga", 0.0, 0.0, 0.1102], ["Ga", 0.1667, 0.3333, 0.1102], ["Ga", 0.3333, 0.6667, 0.1102], ["Ga", 0.3333, 0.1667, 0.1102], ["Ga", 0.5, 0.5, 0.1102], ["Ga", 0.6667, 0.8333, 0.1102], ["Ga", 0.5, 0.0, 0.1102], ["Ga", 0.6667, 0.3333, 0.1102], ["Ga", 0.8333, 0.6667, 0.1102], ["Ga", 0.8333, 0.1667, 0.1102], ["N", 0.1667, 0.6667, 0.1237], ["N", 0.3333, 1.0, 0.1237], ["N", 0.1667, 0.1667, 0.1237], ["N", 0.3333, 0.5, 0.1237], ["N", 0.5, 0.8333, 0.1237], ["N", 0.5, 0.3333, 0.1237], ["N", 0.6667, 0.6667, 0.1237], ["N", 0.8333, 1.0, 0.1237], ["N", 0.6667, 0.1667, 0.1237], ["N", 0.8333, 0.5, 0.1237], ["N", 0.0, 0.8333, 0.1237], ["N", 1.0, 0.3333, 0.1237], ["Ga", 0.1667, 0.6667, 0.1652], ["Ga", 0.3333, 1.0, 0.1652], ["Ga", 0.1667, 0.1667, 0.1652], ["Ga", 0.3333, 0.5, 0.1652], ["Ga", 0.5, 0.8333, 0.1652], ["Ga", 0.5, 0.3333, 0.1652], ["Ga", 0.6667, 0.6667, 0.1652], ["Ga", 0.8333, 1.0, 0.1652], ["Ga", 0.6667, 0.1667, 0.1652], ["Ga", 0.8333, 0.5, 0.1652], ["Ga", 0.0, 0.8333, 0.1652], ["Ga", 1.0, 0.3333, 0.1652], ["N", 0.0, 0.5, 0.1788], ["N", 0.1667, 0.8333, 0.1788], ["N", 0.0, 0.0, 0.1788], ["N", 0.1667, 0.3333, 0.1788], ["N", 0.3333, 0.6667, 0.1788], ["N", 0.3333, 0.1667, 0.1788], ["N", 0.5, 0.5, 0.1788], ["N", 0.6667, 0.8333, 0.1788], ["N", 0.5, 0.0, 0.1788], ["N", 0.6667, 0.3333, 0.1788], ["N", 0.8333, 0.6667, 0.1788], ["N", 0.8333, 0.1667, 0.1788], ["Ga", 0.0, 0.5, 0.2203], ["Ga", 0.1667, 0.8333, 0.2203], ["Ga", 0.0, 0.0, 0.2203], ["Ga", 0.1667, 0.3333, 0.2203], ["Ga", 0.3333, 0.6667, 0.2203], ["Ga", 0.3333, 0.1667, 0.2203], ["Ga", 0.5, 0.5, 0.2203], ["Ga", 0.6667, 0.8333, 0.2203], ["Ga", 0.5, 0.0, 0.2203], ["Ga", 0.6667, 0.3333, 0.2203], ["Ga", 0.8333, 0.6667, 0.2203], ["Ga", 0.8333, 0.1667, 0.2203], ["N", 0.1667, 0.6667, 0.2339], ["N", 0.3333, 1.0, 0.2339], ["N", 0.1667, 0.1667, 0.2339], ["N", 0.3333, 0.5, 0.2339], ["N", 0.5, 0.8333, 0.2339], ["N", 0.5, 0.3333, 0.2339], ["N", 0.6667, 0.6667, 0.2339], ["N", 0.8333, 1.0, 0.2339], ["N", 0.6667, 0.1667, 0.2339], ["N", 0.8333, 0.5, 0.2339], ["N", 0.0, 0.8333, 0.2339], ["N", 1.0, 0.3333, 0.2339], ["H", 0.3333, 1.0, 0.2555], ["H", 0.1667, 0.1667, 0.2555], ["H", 0.3333, 0.5, 0.2555], ["H", 0.5, 0.8333, 0.2555], ["H", 0.6667, 0.6667, 0.2555], ["H", 0.6667, 0.1667, 0.2555], ["H", 0.8333, 0.5, 0.2555], ["H", 0.0, 0.8333, 0.2555], ["H", 1.0, 0.3333, 0.2555], ["Be", 0.1335, 0.4847, 0.951], ["O", 0.8176, 0.2239, 0.6298], ["O", 0.9381, 0.1774, 0.8416], ["O", 0.2188, 0.3514, 0.8722], ["O", 0.9583, 0.4468, 0.7024], ["La", 0.074, 0.0849, 0.8613], ["O", 0.416, 0.5388, 0.8426], ["La", 0.0096, 0.3767, 0.8106], ["O", 0.7831, 0.6853, 0.7171], ["O", 0.2108, 0.0891, 0.9008], ["La", 0.9761, 0.6538, 0.7127], ["Be", 0.8892, 0.458, 0.7653], ["O", 0.4306, 0.8428, 0.7622], ["La", 0.9841, 0.3357, 0.8846], ["La", 0.7378, 0.4673, 0.9263], ["O", 0.3737, 0.1562, 0.6337], ["Be", 0.9055, 0.2006, 0.7588], ["O", 0.5161, 0.5332, 0.6338], ["O", 0.3565, 0.3467, 0.7115], ["O", 0.1509, 0.3883, 0.7148], ["O", 0.3115, 0.9959, 0.79], ["O", 0.9125, 0.5332, 0.7938], ["O", 0.8749, 0.699, 0.6342], ["O", 0.238, 0.7522, 0.6981], ["O", 0.8957, 0.869, 0.8754], ["O", 0.2052, 0.6472, 0.8088], ["O", 0.7485, 0.8902, 0.6951], ["La", 0.4118, 0.3339, 0.6633], ["La", 0.587, 0.4919, 0.7344], ["Be", 0.0073, 0.6617, 0.9498], ["La", 0.096, 0.7936, 0.7984], ["O", 0.2215, 0.3769, 0.8094], ["O", 0.5566, 0.0132, 0.695], ["Be", 0.4423, 0.2111, 0.7595], ["La", 0.9121, 0.6725, 0.8674], ["O", 0.8992, 0.195, 0.7233], ["Be", 0.3022, 0.3715, 0.8396], ["O", 0.1399, 0.8028, 0.961], ["O", 0.5352, 0.154, 0.7493], ["La", 0.4353, 0.1677, 0.8761], ["O", 0.8374, 0.1622, 0.9606], ["Be", 0.0188, 0.8041, 0.6472], ["O", 0.4043, 0.5592, 0.7445], ["La", 0.9071, 0.9315, 0.7323], ["O", 0.0102, 0.5195, 0.9609], ["Be", 0.2602, 0.1818, 0.7154], ["O", 0.6424, 0.8048, 0.6349], ["O", 0.0695, 0.8208, 0.7483], ["La", 0.8718, 0.8772, 0.9266], ["Be", 0.2994, 0.4351, 0.7257], ["O", 0.9932, 0.1284, 0.7699], ["La", 0.5156, 0.6639, 0.9371], ["O", 0.9993, 0.6564, 0.9136], ["La", 0.2471, 0.3049, 0.9222], ["La", 0.2959, 0.0062, 0.9402], ["O", 0.4734, 0.6377, 0.6796], ["La", 0.2148, 0.1731, 0.7915], ["O", 0.7313, 0.6248, 0.8349], ["O", 0.0309, 0.9611, 0.8142], ["O", 0.4035, 0.6262, 0.8933], ["O", 0.6228, 0.3141, 0.9623], ["Be", 0.1222, 0.0123, 0.6856], ["La", 0.7227, 0.6892, 0.6695], ["O", 0.0932, 0.1208, 0.7017], ["O", 0.7777, 0.4517, 0.7457], ["La", 0.2378, 0.7062, 0.9032], ["Be", 0.9433, 0.3275, 0.6466], ["O", 0.6667, 0.8773, 0.9061], ["Be", 0.4848, 0.3206, 0.9527], ["O", 0.1833, 0.5613, 0.8619], ["O", 0.6916, 0.8391, 0.9615], ["O", 0.607, 0.2229, 0.8382], ["O", 0.2833, 0.0795, 0.6919], ["La", 0.3994, 0.6358, 0.7951], ["Be", 0.4849, 0.6642, 0.6452], ["O", 0.6985, 0.6304, 0.9046], ["O", 0.0274, 0.4799, 0.6366], ["La", 0.3569, 0.9516, 0.6608], ["O", 0.9896, 0.2477, 0.6686], ["Be", 0.0321, 0.228, 0.7013], ["O", 0.0202, 0.8568, 0.6783], ["O", 0.5363, 0.9997, 0.6318], ["O", 0.298, 0.6221, 0.9593], ["O", 0.3522, 0.67, 0.6342], ["La", 0.8202, 0.9737, 0.8032], ["Be", 0.1846, 0.6644, 0.8403], ["La", 0.5356, 0.7991, 0.7224], ["O", 0.1209, 0.3305, 0.9619], ["O", 0.8605, 0.6614, 0.9594], ["O", 0.1374, 0.4719, 0.9179], ["O", 0.2001, 0.3221, 0.6355], ["Be", 0.7303, 0.2929, 0.8596], ["O", 0.9865, 0.047, 0.6348], ["Be", 0.0638, 0.1953, 0.6467], ["O", 0.1399, 0.7683, 0.8503], ["La", 0.727, 0.0211, 0.6592], ["La", 0.6204, 0.7309, 0.8645], ["O", 0.4992, 0.4714, 0.9609], ["La", 0.6795, 0.4322, 0.8107], ["La", 0.3149, 0.9412, 0.7361], ["O", 0.5786, 0.8486, 0.8198], ["O", 0.409, 0.97, 0.9013], ["O", 0.6241, 0.4068, 0.69], ["La", 0.2012, 0.5489, 0.6729], ["O", 0.7825, 0.1565, 0.783], ["O", 0.7162, 0.2589, 0.892], ["La", 0.5372, 0.0295, 0.796], ["O", 0.9813, 0.3895, 0.7589], ["O", 0.3357, 0.2025, 0.9638], ["Be", 0.3076, 0.5233, 0.8684], ["O", 0.484, 0.9861, 0.9603], ["La", 0.7071, 0.2566, 0.7133], ["Be", 0.9799, 0.1732, 0.9503], ["O", 0.3164, 0.231, 0.8393], ["O", 0.4794, 0.3081, 0.9173], ["O", 0.8654, 0.425, 0.8503], ["O", 0.9844, 0.1606, 0.9147], ["O", 0.4921, 0.3432, 0.7775], ["O", 0.1543, 0.8338, 0.6329], ["O", 0.0108, 0.0459, 0.9611], ["Be", 0.009, 0.3777, 0.7258], ["O", 0.2904, 0.1446, 0.7458], ["La", 0.6561, 0.059, 0.9265], ["O", 0.7128, 0.8432, 0.7597]]}, "definitions": "The barrier for holes is the channel's valence edge less the insulator's, and that for electrons is the insulator's conduction edge less the channel's. By our own rule, the glass's valence edge passes over one filled level for every 20 anions, which in oxides usually puts it 0.2 to 0.7 eV under the highest, and with nitrogen can put it further. Its conduction edge passes over up to as many empty levels that are spread over fewer than ten atoms.", "run_times": ["r²SCAN and HSE06 on the channel's crystal (4 atoms): 11 s on 16 vCPUs (Intel Xeon).", "melt, quench and vibrations of the glass with PET-MAD, 6 runs (108 atoms): 2,262 to 2,686 s each on 4 vCPUs (AMD EPYC).", "r²SCAN relaxation of the glass in the DFT code, 6 runs (108 atoms): 210 to 685 s each on 16 vCPUs (AMD EPYC, Intel Xeon).", "levels of the glass in the DFT code, once with HSE06 and twice with dielectric-dependent PBE0, 6 runs (108 atoms): 259 to 440 s each on 16 vCPUs (AMD EPYC, Intel Xeon).", "melt and quench of the insulator on the channel with PET-MAD, 10 runs (292 atoms): 584 to 3,236 s each on 16 vCPUs (AMD EPYC, Intel Xeon).", "r²SCAN relaxation of the stack in the DFT code, 10 runs (382 atoms): 507 to 2,260 s each on 16 vCPUs (Intel Xeon)."]}